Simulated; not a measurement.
{"formula": "MgCr4O8", "space_group": "R-3m", "property": "phonon spectrum", "method": {"name": "harmonic phonons by finite displacements in r²SCAN+U", "program": "Our DFT code for the forces and phonopy 4.13 for the interpolation, with our own scripts for the force constants and sums", "known_error": "In our tests of r²SCAN, 11 of 136 crystals with a measured structure had an imaginary mode, and in 7 crystals whose lowest mode was at 20i to 73i cm⁻¹, VASP's lay within 9 cm⁻¹ of it."}, "notes": ["The force constants are from frozen waves at 4 distinct wavevectors, on a superlattice that is at least 11 Å across.", "The electrons are smeared by 0.15 eV, which weakens any anomaly that comes from the Fermi surface.", "The zone's boundary is listed only where a wave doubles the cell.", "The forces are those of its calculated ferrimagnetic order at 0 K.", "r²SCAN can invent an imaginary mode in a magnetic metal: in our test it gave a stable ferromagnet (hcp Co) a large one, in two programs.", "The k-points can move a metal's low modes far: in our tests a denser mesh raised one by half in one metal, and made a large imaginary one real in another.", "The dispersion's lines are in the reciprocal axes of the conventional cell, and run from Γ up to the wave that doubles the primitive cell. A point with * is interpolated, which is least sure for the lowest branches, and can make a real mode imaginary.", "A negative frequency is an imaginary one.", "Wavevectors q are in the reciprocal axes of the conventional cell.", "The remaining notes are on the crystal's structure and ground state.", "r²SCAN+U can choose the wrong magnetic order, or give one to a crystal that really has none."], "caution": "Some of these results are doubtful; see the notes after them.", "structure": {"cell": {"a": 5.854, "c": 29.025}, "sites": [["Mg", "6c", 0, 0, 0.0635], ["Cr", "6c", 0, 0, 0.25], ["Cr", "9d", 0.5, 0, 0.5], ["Cr", "9e", 0.5, 0, 0], ["O", "6c", 0, 0, 0.1304], ["O", "6c", 0, 0, 0.3637], ["O", "18h", 0.1417, 0.8583, 0.2032], ["O", "18h", 0.1524, 0.8476, 0.7065]], "relaxed_in": "r²SCAN+U (U = 1 eV on Cr)", "starting_structure": "a calculated one from the Open Quantum Materials Database"}, "values": {"has_imaginary_modes": true, "most_imaginary_frequency_cm-1": -71, "most_imaginary_at": "Γ", "highest_frequency_cm-1": 691, "optical_frequencies_at_gamma_cm-1": [-71, 84, 84, 151, 167, 167, 172, 172, 196, 200, 200, 214, 246, 246, 271, 271, 297, 298, 298, 304, 304, 304, 329, 333, 342, 362, 371, 371, 395, 395, 399, 399, 421, 422, 430, 430, 431, 431, 437, 444, 444, 444, 444, 448, 455, 455, 459, 459, 468, 469, 472, 472, 485, 485, 504, 504, 512, 524, 524, 531, 542, 542, 567, 569, 570, 570, 614, 614, 627, 627, 631, 650, 665, 686, 691], "frequencies_at_zone_boundary_cm-1": {"q = (0, 0, 3/2)": [-71, 57, 57, 58, 58, 127, 131, 156, 156, 179, 183, 183, 195, 204, 204, 244, 244, 278, 278, 283, 283, 297, 303, 313, 313, 315, 342, 360, 360, 362, 383, 396, 396, 405, 412, 412, 425, 427, 427, 434, 434, 436, 436, 437, 437, 446, 446, 451, 451, 460, 460, 473, 476, 476, 479, 479, 504, 506, 506, 509, 524, 524, 528, 543, 543, 554, 570, 570, 572, 615, 615, 626, 626, 633, 656, 659, 684, 691], "q = (0, 1/2, 1)": [-43, 99, 113, 128, 143, 155, 157, 178, 179, 182, 209, 210, 218, 223, 234, 253, 256, 277, 278, 285, 298, 310, 310, 319, 321, 334, 340, 346, 348, 351, 381, 388, 392, 392, 398, 416, 421, 425, 431, 435, 435, 441, 442, 444, 444, 453, 454, 460, 466, 468, 476, 482, 482, 487, 489, 490, 492, 496, 496, 504, 505, 517, 520, 533, 542, 553, 561, 569, 585, 601, 616, 619, 635, 636, 649, 652, 674, 691], "q = (1/2, 0, 1/2)": [-43, 123, 123, 129, 134, 150, 164, 164, 184, 193, 201, 205, 212, 232, 235, 236, 255, 278, 282, 292, 299, 300, 312, 316, 319, 334, 343, 347, 353, 359, 373, 387, 390, 399, 401, 413, 422, 423, 426, 436, 436, 436, 437, 446, 449, 450, 452, 466, 475, 476, 479, 480, 480, 486, 487, 489, 492, 493, 494, 498, 505, 508, 523, 537, 544, 556, 561, 568, 585, 599, 616, 619, 635, 637, 648, 658, 672, 689]}, "dispersion_cm-1": {"(ζ, 0, 0)": {"ζ = 0": [-71, 0, 0, 0, 84, 84, 151, 167, 167, 172, 172, 196, 200, 200, 214, 246, 246, 271, 271, 297, 298, 298, 304, 304, 304, 329, 333, 342, 362, 371, 371, 395, 395, 399, 399, 421, 422, 430, 430, 431, 431, 437, 444, 444, 444, 444, 448, 455, 455, 459, 459, 468, 469, 472, 472, 485, 485, 504, 504, 512, 524, 524, 531, 542, 542, 567, 569, 570, 570, 614, 614, 627, 627, 631, 650, 665, 686, 691], "ζ = 3/4*": [-46, 86, 89, 108, 123, 140, 156, 163, 170, 173, 187, 198, 204, 208, 242, 247, 253, 264, 273, 283, 285, 298, 309, 310, 321, 328, 343, 355, 361, 368, 379, 386, 387, 403, 405, 413, 421, 426, 427, 431, 432, 439, 441, 443, 445, 447, 449, 456, 463, 467, 469, 474, 477, 481, 483, 491, 497, 501, 502, 505, 510, 517, 522, 532, 546, 560, 566, 566, 574, 615, 620, 623, 626, 634, 650, 658, 680, 690], "ζ = 3/2": [-43, 99, 113, 128, 143, 155, 157, 178, 179, 182, 209, 210, 218, 223, 234, 253, 256, 277, 278, 285, 298, 310, 310, 319, 321, 334, 340, 346, 348, 351, 381, 388, 392, 392, 398, 416, 421, 425, 431, 435, 435, 441, 442, 444, 444, 453, 454, 460, 466, 468, 476, 482, 482, 487, 489, 490, 492, 496, 496, 504, 505, 517, 520, 533, 542, 553, 561, 569, 585, 601, 616, 619, 635, 636, 649, 652, 674, 691]}, "(ζ, ζ, 0)": {"ζ = 0": [-71, 0, 0, 0, 84, 84, 151, 167, 167, 172, 172, 196, 200, 200, 214, 246, 246, 271, 271, 297, 298, 298, 304, 304, 304, 329, 333, 342, 362, 371, 371, 395, 395, 399, 399, 421, 422, 430, 430, 431, 431, 437, 444, 444, 444, 444, 448, 455, 455, 459, 459, 468, 469, 472, 472, 485, 485, 504, 504, 512, 524, 524, 531, 542, 542, 567, 569, 570, 570, 614, 614, 627, 627, 631, 650, 665, 686, 691], "ζ = 1/3*": [119, 124, 128, 129, 142, 151, 154, 166, 170, 185, 210, 211, 215, 224, 230, 234, 245, 254, 285, 292, 309, 309, 312, 314, 342, 344, 345, 348, 353, 367, 370, 379, 390, 391, 399, 408, 418, 418, 428, 428, 433, 435, 445, 452, 453, 455, 470, 471, 471, 473, 477, 481, 482, 485, 487, 488, 490, 490, 495, 496, 499, 511, 525, 544, 545, 554, 560, 568, 587, 587, 617, 617, 638, 643, 643, 653, 671, 689], "ζ = 1/2": [-43, 99, 113, 128, 143, 155, 157, 178, 179, 182, 209, 210, 218, 223, 234, 253, 256, 277, 278, 285, 298, 310, 310, 319, 321, 334, 340, 346, 348, 351, 381, 388, 392, 392, 398, 416, 421, 425, 431, 435, 435, 441, 442, 444, 444, 453, 454, 460, 466, 468, 476, 482, 482, 487, 489, 490, 492, 496, 496, 504, 505, 517, 520, 533, 542, 553, 561, 569, 585, 601, 616, 619, 635, 636, 649, 652, 674, 691]}, "(0, 0, ζ)": {"ζ = 0": [-71, 0, 0, 0, 84, 84, 151, 167, 167, 172, 172, 196, 200, 200, 214, 246, 246, 271, 271, 297, 298, 298, 304, 304, 304, 329, 333, 342, 362, 371, 371, 395, 395, 399, 399, 421, 422, 430, 430, 431, 431, 437, 444, 444, 444, 444, 448, 455, 455, 459, 459, 468, 469, 472, 472, 485, 485, 504, 504, 512, 524, 524, 531, 542, 542, 567, 569, 570, 570, 614, 614, 627, 627, 631, 650, 665, 686, 691], "ζ = 3/4*": [-71, 31, 31, 68, 77, 77, 157, 159, 159, 179, 179, 193, 196, 202, 202, 245, 245, 273, 273, 291, 291, 297, 304, 310, 310, 319, 342, 359, 362, 365, 365, 395, 395, 406, 406, 418, 424, 428, 428, 433, 433, 436, 439, 442, 442, 445, 445, 453, 453, 459, 459, 469, 473, 473, 482, 482, 485, 505, 505, 512, 524, 524, 530, 542, 542, 561, 570, 570, 571, 615, 615, 627, 627, 632, 652, 663, 685, 691], "ζ = 3/2": [-71, 57, 57, 58, 58, 127, 131, 156, 156, 179, 183, 183, 195, 204, 204, 244, 244, 278, 278, 283, 283, 297, 303, 313, 313, 315, 342, 360, 360, 362, 383, 396, 396, 405, 412, 412, 425, 427, 427, 434, 434, 436, 436, 437, 437, 446, 446, 451, 451, 460, 460, 473, 476, 476, 479, 479, 504, 506, 506, 509, 524, 524, 528, 543, 543, 554, 570, 570, 572, 615, 615, 626, 626, 633, 656, 659, 684, 691]}}, "density_of_states": {"bin_width_cm-1": 40, "percent_of_modes": [0, 1, 3, 4, 6, 5, 5, 7, 6, 6, 11, 13, 12, 5, 4, 6, 4, 2], "percent_imaginary": 0.7}, "mean_frequency_cm-1": null, "zero_point_energy_meV_per_atom": null, "vibrational_entropy_J_per_K_mol_atoms": null, "isochoric_heat_capacity_J_per_K_mol_atoms": null}, "ground_state": {"method": "r²SCAN+U", "program": "our DFT code", "energy_above_hull_meV_per_atom": 98, "magnetic_order": "ferrimagnetic", "kind_of_order_is_decided_in_this_method": false}, "notes_on_the_results": {"notes": ["The imaginary modes weren't calculated again with more k-points, although too few can make one where the bands are steep.", "There are imaginary modes at 4 of the 4 wavevectors that were calculated. The lowest calculated mode is 71i cm⁻¹ at Γ. It has 96% of its kinetic energy on Cr, and moves the atoms mostly perpendicular to c. Cr moves furthest. So the crystal, as calculated, would distort at 0 K, unless zero-point motion prevents it. Heat can make such a structure stable, which harmonic phonons can't show.", "The sums over the modes don't count as values, since they need every mode to be real. With every imaginary mode, which is 0.7% of all, taken as a real one of the same size, the sums over the zone give a mean frequency of 399 cm⁻¹, a zero-point energy of 74.2 meV per atom, and at 298 K an entropy of 15.2 and a heat capacity of 18.2 J/(K·mol of atoms).", "It's calculated as a metal, without LO–TO splitting, so if the real crystal has a gap, the top of each band of modes may be too low.", "The remaining notes are on the crystal's structure and ground state.", "The magnetic order is undecided, since the lowest states are too close to rank with confidence.", "The crystal comes out as a metal with its U, which suits insulators: a U favours moments, and an order of charges or orbitals that would open a gap can be missed."]}, "run_times": {"this_property": ["Our DFT code, r²SCAN+U single point, 82 runs (spin-polarised): from 20 s (26 atoms, 200 k-points) to 4.4 min (52 atoms, 100 k-points) on 16 vCPUs (AMD EPYC), summing to 3.5 h.", "phonopy, phonon spectrum and thermal properties from given force constants (26 atoms): 3 s on 4 vCPUs (AMD EPYC).", "phonopy, phonon density of states from given force constants (26 atoms): 2 s on 4 vCPUs (AMD EPYC).", "phonopy, phonon dispersion from given force constants (26 atoms): 2 s on 4 vCPUs (AMD EPYC).", "Together these used 55 vCPU-hours."]}}